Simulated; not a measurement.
{"formula": "La3Pd3Al", "space_group": "Cmcm", "property": "plasma frequency and Fermi velocity", "method": {"name": "r²SCAN", "program": "The DFT code and BoltzTraP2 26.3.1", "known_error": "In our tests on 28 metals, its plasma frequencies missed the measured ones by 13% in the median and were mostly too high, most of all in the magnets Fe and FeSn, at 1.7 and 2.6 times the measured."}, "notes": ["BoltzTraP2 interpolated the bands from 303 irreducible k-points. The sums over the Fermi surface are at 300 K, without spin–orbit coupling. The plasma frequency is Drude's, unscreened. All electrons are taken to have one mean free path λ, which isn't calculated. Correlations that make electrons heavier are left out."], "structure": {"cell": {"a": 4.242, "b": 10.913, "c": 14.579}, "sites": [["La", "4c", 0, 0.0068, 0.25], ["La", "8f", 0, 0.2834, 0.1025], ["Pd", "4c", 0, 0.7232, 0.25], ["Pd", "8f", 0, 0.4332, 0.5896], ["Al", "4a", 0, 0, 0]], "relaxed_in": "r²SCAN", "starting_structure": "a calculated one from the Alexandria database"}, "values": {"plasma_frequency_eV": 2.79, "rms_fermi_velocity_1e5_m_per_s": 2.99, "resistivity_times_mean_free_path_1e-16_ohm_m2": 21.1, "lowest_plasma_frequency_eV": 2.1, "highest_plasma_frequency_eV": 3.5, "resistivity_times_mean_free_path_along_best_axis_1e-16_ohm_m2": 14.1, "resistivity_times_mean_free_path_along_worst_axis_1e-16_ohm_m2": 31.9}, "ground_state": {"method": "r²SCAN", "program": "dft", "energy_above_hull_meV_per_atom": 32, "magnetic_order": "none"}, "notes_on_the_results": {"notes": ["The plasma frequency is 3.50 eV along a, 2.58 along c and 2.10 along b, with a root mean square of 2.79. On their own k-mesh, these sums have 0.80 states per eV and atom at the Fermi level.", "The resistivity times λ is 14.1 × 10⁻¹⁶ Ω m² along a, 25.0 along c and 31.9 along b, with a harmonic mean of 21.1."]}, "run_times": {"this_property": ["r²SCAN single point with band energies, 5 runs (14 atoms, 180 k-points): from 19 s (bands at 60 k-points) to 52 s (bands at 320 k-points) on 16 vCPUs (AMD EPYC), summing to 3.0 min.", "BoltzTraP2, band interpolation and Boltzmann transport, 3 runs (14 atoms, 9 bands): from 3 s (60 irreducible k-points) to 3 s (303 irreducible k-points) on 4 vCPUs (Intel Xeon), summing to 9 s.", "Together these used 49 vCPU-minutes."]}}